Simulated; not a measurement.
{"formula": "BaCa5Te6", "space_group": "C2/m", "property": "point defect", "of": {"defect": "Ca vacancy", "site": ["Ca", "4g", 0, 0.3323, 0]}, "method": {"name": "r²SCAN+rVV10 supercell at one k-point, searched from several starting structures in PBEsol, corrected for its size, and set against HSE06's band edges", "program": "VASP 6.6.1, with our DFT code for the band edges and the permittivity, and pydefect 0.10.1 for the correction", "known_error": "This sort of defect wasn't checked systematically, but donors' levels deeper than 0.1 eV were 0.4 eV from measured ones on average, and anion vacancies' 0.6 eV, and localised holes were up to 0.8 eV too deep; formation energies were 0.5 eV off for Schottky and Frenkel pairs, nearly all in halides, and a like calculation of neutral oxygen vacancies was 0.8 eV off."}, "notes": ["Charges from +4 to −2 were calculated, in a supercell of 48 atoms whose images lie 12.1 Å apart. There, at one mean-value k-point, away from Γ, VASP relaxed 40 defect structures with PBEsol, and then, with r²SCAN+rVV10, the best at each charge that the defect held. A relaxation stops, often at its first step in the second functional, once it is predicted to gain under 4 meV more in the first or 8 meV in the second, and that gain is counted. One that runs out of steps may have up to 50 meV left. The size correction (after Kumagai and Oba) uses a static permittivity of 11.7 to 12.0 by axis. Of three sites it is on the one that is lowest at a charge of −2, by 0.13 and 0.13 eV in PBEsol. Its other charges were started only there, and on another site its levels may differ.", "At a charge of 0 or above, the vacancy's holes can bond the anions around it in many ways. So further starting structures brought those anions together, or moved one towards the empty site. The most promising new structures, if any, were also relaxed in r²SCAN+rVV10, and count where it finds them clearly lower. A still lower one isn't ruled out.", "The remaining notes are on the crystal's structure and ground state.", "The gap in r²SCAN+rVV10 is typically 20 to 30% too narrow, by our tests.", "With spin–orbit coupling a gap in r²SCAN+rVV10 is usually too narrow, so it needn't be nearer the real one than the gap without."], "caution": "Some of these results are doubtful; see the notes after them.", "values": {"host_band_gap_eV": 2.26, "stable_charges": null, "transition_levels": [{"charges": "0/-1", "above_valence_band_eV": null, "below_conduction_band_eV": null}, {"charges": "-1/-2", "above_valence_band_eV": 0.5, "below_conduction_band_eV": 1.76}], "formation_energy_with_fermi_level_at_valence_band_top_eV": {"+2": 1.59, "0": null, "-1": 2.53, "-2": 3.03}, "formation_energy_with_fermi_level_in_mid_gap_eV": 0.77, "growth_for_these_energies": {"favours_the_defect": "most", "chemical_potentials_from_elements_at_0_K_eV": {"Ca": -3.78}, "in_equilibrium_with": ["the phases into which the crystal would decompose, in its place", "solid BaTe from the Materials Project", "solid CaTe from the Materials Project", "solid BaTe₂ from the Materials Project"]}, "opposite_growth": {"chemical_potentials_from_elements_at_0_K_eV": {"Ca": 0.0}, "in_equilibrium_with": ["the phases into which the crystal would decompose, in its place", "elemental Ca"], "adds_to_formation_energy_eV": 3.78}, "unpaired_electrons": {"-1": 1, "-2": 0}}, "structure": {"cell": {"a": 7.926, "b": 13.724, "c": 7.918, "beta": 109.57}, "sites": [["Ba", "2a", 0, 0, 0], ["Ca", "2d", 0, 0.5, 0.5], ["Ca", "4g", 0, 0.3323, 0], ["Ca", "4h", 0, 0.1632, 0.5], ["Te", "4i", 0.2622, 0, 0.7416], ["Te", "8j", 0.2391, 0.3257, 0.7414]], "relaxed_in": "r²SCAN+rVV10", "starting_structure": "a calculated one from the Alexandria database"}, "ground_state": {"method": "r²SCAN+rVV10", "program": "our DFT code", "energy_above_hull_meV_per_atom": 25, "magnetic_order": "none"}, "notes_on_the_results": {"notes": ["Aligned by the mean electrostatic potential, HSE06's valence-band top lies 0.24 eV below r²SCAN+rVV10's, and its conduction-band bottom 0.18 eV above r²SCAN+rVV10's, whose gap is 1.84 eV with the supercell's settings. These values leave out spin–orbit coupling, which narrows the ground state's gap by 0.26 eV. Unless it is said below, a deep level stays put while those edges move, so its depth changes by that edge's shift.", "The level (0/−1) isn't given: a further hole may well be held like the one before it, but this method can't show how deeply. At the level (−1/−2) the hole is localised on a single Te (one with 1 Ba and 4 Ca neighbours), though it is at the point of spreading. Its energy is taken from the orbital that it empties, in the distorted cell with that orbital filled, since r²SCAN would spread it out, and moves with the valence-band top from r²SCAN to HSE06.", "At a charge of −2, its 6 nearest Te (at first 3.22 Å away) move about 0.1 Å outwards. At a charge of +2, one Te atom nearby moves 2.7 Å, into the empty site, and then has 4 Te at 2.99 to 3.25 Å. At a charge of −1 the defect has the localised hole. 51% of its orbital is on one Te, with 11% on another Te nearby. The first Te's 4 bonds to Ca, of 3.09 to 3.20 Å, lengthen by between 0.02 and 0.21 Å, and its bond to Ba, of 3.32 Å, lengthens by 0.12 Å.", "These energies put the crystal 25 meV per atom above its competing phases of other formulas, which is within the functional's error, so it is taken as level with them, which narrows the chemical potentials' range or fixes them.", "The following capture's numbers are only for information, and aren't settled, since the energy of one of its two charges isn't. At a charge of +2 the defect can capture an electron from the conduction-band bottom, which frees 1.47 eV. The atoms then move, by 7.2 amu^½ Å in mass-weighted distance, and give 0.76 eV to phonons, so the emission peaks at 0.71 eV. Of that relaxation, 0.12 eV is the correction for the cell's size, mostly for the ions' polarisation beyond it. The motion and its forces are only those within the cell. By the forces that set off that motion, the phonons' mean energy is 11 meV, and so the Huang–Rhys factor is 67. That makes the band 0.22 eV wide at half its height in the cold, and 0.47 eV at 300 K. The two states' parabolas cross 0.16 eV up, which is the classical barrier to capture without light. Any error in HSE06's gap passes into these energies. This capture is at the level (+2/+1), 0.79 eV above the valence-band top and 1.47 eV below the conduction-band bottom. That isn't among the levels above, since the state at a charge of +1 misses being stable by 0.48 eV where it comes nearest. In that state, with one unpaired electron and 73% of the atoms' spin on two Te, one Te atom nearby moves 2.4 Å towards the site, and then has 4 Te at 3.04 to 3.56 Å.", "These further numbers aren't settled. By r²SCAN+rVV10's own states, at +4, +3, +2, +1, 0 and −2, without the trapped one, (+2/−2) lies 0.36 eV above the valence-band top.", "Whether a charge more positive than 0 is stable isn't known, since that turns on an energy that this method can't give.", "These numbers aren't settled, and are only for information. The charges that came out stable are +2, −1 and −2. With the Fermi level at the valence-band top, the formation energy came out at 2.38 eV at a charge of +1 and 2.48 eV or less at 0. A bound isn't a run's energy, but that of the next charge with a weakly bound carrier added. Counted from the valence-band top, the runs put the level (+2/−1) at 0.31 eV.", "With the Fermi level less than 0.74 eV below the conduction-band bottom its energy is below zero, so it would form until it had pushed the Fermi level back.", "At a charge of +2 it has in effect become Te on Ca's site beside a vacancy of Te. No barrier to that change was calculated, so a plain vacancy may persist, with other levels. Only the nearest neighbours are listed, so longer bonds may be left out."]}, "run_times": {"this_property": ["Our DFT code, r²SCAN single point, 2 runs (12 atoms): 14 s (3×3×3 k-mesh) and 36 s (96 k-points) on 4 vCPUs (AMD EPYC).", "Our DFT code, r²SCAN single point with band energies, 2 runs (12 atoms, 3×3×3 k-mesh): 14 s (bands at 52 k-points) and 16 s (bands at 80 k-points) on 16 vCPUs (AMD EPYC).", "Our DFT code, r²SCAN single point with band energies (12 atoms, 3×3×3 k-mesh, bands at 26 k-points): 26 s on 4 vCPUs (AMD EPYC).", "Our DFT code, HSE06 single point with band energies, 2 runs (12 atoms, 3×3×3 k-mesh): 2.3 min (bands at 1 k-point) and 3.0 min (bands at 3 k-points) on 16 vCPUs (Intel Xeon).", "Our DFT code, r²SCAN single point with band energies (12 atoms, 60 k-points, bands at 4 k-points): 8 s on 4 vCPUs (AMD EPYC).", "Our DFT code, r²SCAN DFPT Γ-point phonons, permittivity and Born charges with their ground state (12 atoms, 36 k-points, further k-points of its own for the field's response): 2.3 min on 16 vCPUs (Intel Xeon).", "pydefect, finite-size charge corrections, 38 runs: 1 to 3 s each on 4 vCPUs, summing to 77 s.", "Its runs, timed or not, include those on the perfect crystal, and any on an element, but not those behind its hull of competing phases."]}}